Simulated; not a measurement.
{"formula": "LaYSb2O8", "space_group": "I-4", "property": "refractive index and optical absorption", "method": {"name": "r²SCAN by independent particles, moved to HSE06's gap, without excitons, local fields, phonons or spin–orbit coupling", "program": "dft", "known_error": "In our tests on 54 crystals with direct gaps over 1.2 eV, it missed the refractive index measured below the gap by 3% on average, while Abbe numbers were about a quarter too high, and absorption near the edge was often only half the measured."}, "notes": ["r²SCAN misplaces the f levels of La, so the transitions from or to them are unreliable.", "The remaining notes are on the crystal's structure and ground state.", "The gap in r²SCAN is typically 20 to 30% too narrow, by our tests."], "structure": {"cell": {"a": 5.32, "c": 11.421}, "sites": [["La", "2a", 0, 0, 0], ["Y", "2c", 0, 0.5, 0.25], ["Sb", "2b", 0, 0, 0.5], ["Sb", "2d", 0, 0.5, 0.75], ["O", "8g", 0.1637, 0.2512, 0.4104], ["O", "8g", 0.1811, 0.7484, 0.8335]], "relaxed_in": "r²SCAN", "starting_structure": "a calculated one from the Alexandria database"}, "values": {"refractive_index_at_long_wavelengths": 1.95, "electronic_permittivity": 3.82, "refractive_index_at_589_nm": 1.99, "refractive_index_at_589_nm_by_polarisation": {"across c": 2.0, "along c": 1.97}, "birefringence_at_long_wavelengths": 0.03, "birefringence_at_589_nm": 0.031, "abbe_number": 36, "onset_of_direct_absorption_at_1_per_μm_eV": 4.47, "onset_above_band_gap_eV": 0.01, "onset_of_direct_absorption_at_10_per_μm_eV": 5.03, "direct_absorption_at_589_nm_per_μm": 0, "efficiency_of_an_ideal_solar_cell_0.5_μm_thick_by_direct_absorption_percent": 0.0}, "ground_state": {"method": "r²SCAN", "program": "dft", "energy_above_hull_meV_per_atom": 69, "magnetic_order": "none"}, "notes_on_the_results": {"notes": ["Every transition is moved up by 1.09 eV, which makes the least direct gap 4.46 eV, as in HSE06. That is also its band gap.", "The transition across r²SCAN's least direct gap, at Γ, is allowed: its Kane energy 2|p|²/m is 4.18 eV, as a mean over polarisations (3.6 across c and 5.3 along c). That is summed over the 3 transitions within about 0.03 eV of the lowest.", "Up to 11 eV, the mean ε₂, smoothed by 0.1 eV, has peaks of 2.6 at 6.0 eV, 2.5 at 7.7 eV and 6.4 at 9.9 eV.", "The onsets share the error of HSE06's gap. In our tests on crystals other than halides to which it gave 4 to 6 eV, HSE06 missed 14 measured band gaps by 0.4 eV on average, nearly always too narrow, and 28 edges of absorption by as much, either way."]}, "run_times": {"this_property": ["HSE06 single point with band energies (12 atoms, 32 k-points, bands at 3 k-points): 23 s on 16 vCPUs (AMD EPYC).", "r²SCAN single point with independent-particle optics, 2 runs (12 atoms, 128 k-points): 19 s (1 k-point for the optics, 37 empty bands) and 2.2 min (53 empty bands, k·p interpolation between the k-points) on 4 vCPUs (AMD EPYC).", "Together these used 16 vCPU-minutes."]}}